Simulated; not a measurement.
{"formula": "PtCu", "space_group": "P-6m2", "property": "Bader charges", "method": {"name": "r²SCAN, with Bader's analysis of the density", "program": "our DFT code", "known_error": "In our tests on over 100 crystals, our DFT code's and VASP's mean charges of an element differed by 0.01 e in the median, and by about 0.3 e at most, in perchlorates, where our DFT code's match a calculation with all the electrons."}, "notes": ["A Bader charge is not an oxidation state: in a salt it's usually smaller, and in an alloy it also counts how the atoms share the space.", "Our own script averages the atoms' charges, and gives any maximum of the density on a bond between two like atoms of a non-metal or metalloid to those atoms.", "Electrons between the atoms, as in an electride, count as an atom's unless the density has a maximum there.", "The values leave out spin–orbit coupling."], "values": {"mean_charges_e": {"Pt": -0.33, "Cu": 0.33}, "mean_basin_volumes_Å3": {"Pt": 16.4, "Cu": 11.0}}, "structure": {"cell": {"a": 2.71, "c": 4.295}, "sites": [["Pt", "1a", 0, 0, 0], ["Cu", "1d", "1/3", "2/3", 0.5]], "relaxed_in": "r²SCAN", "starting_structure": "a calculated one from the Open Quantum Materials Database"}, "ground_state": {"method": "r²SCAN", "program": "our DFT code", "energy_above_hull_meV_per_atom": 23, "magnetic_order": "none"}, "notes_on_the_results": {"notes": ["The remaining notes are on the crystal's structure and ground state.", "The crystal lies 23 meV per atom above another structure of this formula, one from the Materials Project in space group R-3m."]}, "run_times": {"this_property": ["Our DFT code, r²SCAN single point with Bader charges (2 atoms, 9,216 k-points): 20 s on 4 vCPUs (Intel Xeon)."]}}